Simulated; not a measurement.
{"material": "amorphous Al₀.₉Ta₀.₁O₁.₁₆N₀.₂₉ on monolayer WS₂", "family": "amorphous insulators on monolayer channels", "design": {"channel": "WS2", "host": "Al", "guest": "Ta", "share": 0.1, "nitrogen": 0.2}, "what": "one periodic stack of amorphous Al₀.₉Ta₀.₁O₁.₁₆N₀.₂₉ and monolayer WS₂, with two interfaces", "formula": "Al51Ta6W12H8N17O70S24", "method": "A stack is periodic, with one perfect trigonal prismatic sheet of 12 formula units between the two faces of a film of the insulator. The film was melted and quenched alone by the learned potential PET-MAD, with every mass set to 25 u, and four hydrogens on each face, which extra anions balance (two H₂O in an oxide). Restraints kept it within 21 Å, the anions apart, and each hydrogen on an anion near its face. That potential, with D3's dispersion, laid the sheet on the film and set the stack's height. Then r²SCAN+rVV10 relaxed its atoms for up to about eight steps at Γ, and r²SCAN at one other k-point lined up the sheet and the film's middle by the potentials at their atoms. The insulator's edges are medians over 6 cells of the glass alone, which PET-MAD quenched and r²SCAN relaxed. They are from PBE0 with 1/ε∞ of exact exchange, in one snapshot of PET-MAD's zero-point and 300 K vibrations. The sheet is cut from the 2H crystal, as r²SCAN+rVV10 relaxes that. Its edges are the free sheet's in HSE06, each moved as spin–orbit coupling moves r²SCAN's. The code is our DFT code, but for the crystal, the spin–orbit shifts and the glass's ε∞, which are VASP's.", "check_against_measurements": {"summary": "This method failed its check, against 20 barriers for holes by photoemission on MoS₂ and WS₂ of one or more layers. A change of insulator was 1.31 eV off (root mean square), where 0.5 was allowed and predicting no change gives 1.28. The values were 1.0 eV off, and the worst, one each of TiO₂ and ZnO, 2.5 eV. Three changes of channel on silica were 0.95 eV off, against 0.57. Six conduction edges by internal photoemission were from 0.4 eV too low to 1.4 eV too high. These figures are from before hydrogen was tethered to the anions in the melt. The channel's gap, which the barrier for electrons subtracts, is unchecked, as are the density, the permittivity and the bonds.", "properties": {}}, "caveats": ["The barriers rest on the dipoles of the film's faces, which the potential and the assumed amount of hydrogen set, and the standard errors leave that out. The potential feels no long-range field, and nothing keeps a film unpolarised. So a stack's barriers are for the film's middle, between faces whose own can differ by 2 eV. An insulator that is grown on a sheet may meet it quite differently, and its screening of the sheet's gap isn't included.", "A stack has a gap if r²SCAN gives it over 0.3 eV at its one k-point. The others are averaged in, and the mean is unsound if they are the majority.", "By our own rule, a cell is partly crystallised if its cations' strongest Bragg peak is over half a perfect crystal's. Glassy ones have 0.15 to 0.4 of it, and some lie between.", "The hybrid's gaps of these glasses can miss those of real films by about 2 eV either way. Silica's is 9.9 eV against a measured 8.9 (Afanas'ev and Stesmans, 2000).", "The quick quench leaves defects in some films, such as molecules of water, or silicon with under four anions."], "against_photoemission": "This very pair wasn't compared. In the check's Al₂O₃ on monolayer WS₂, the barrier for holes is 0.32 eV above one group's measured value. Nitrogen moves the valence edge, and this design may miss by another amount.", "this_stack": {"electron_barrier_ev": 1.939, "hole_barrier_ev": 1.822, "r2scan_gap_at_one_k_point_ev": 1.671}, "mean_of_all_stacks": {"electron_barrier_ev": 1.602, "hole_barrier_ev": 2.16, "percent_with_a_gap": 100.0}, "partly_crystallised": false, "strongest_bragg_peak_of_the_cations": 0.228, "closest_pair_across_without_hydrogen": {"atoms": "S–O", "angstrom": 2.83}, "hydrogens_on_no_anion": 0, "oxygens_with_two_or_more_hydrogens": 0, "quench_ps": 13.8, "structure_from_learned_potential": {"lattice_angstrom": [[10.97, 0.0, 0.0], [-5.485, 9.5, 0.0], [0.0, 0.0, 26.1]], "sites_fractional": [["W", 0.1765, 0.6894, 0.0532], ["S", 0.8429, 0.3559, 0.9925], ["S", 0.8445, 0.356, 0.1123], ["W", 0.3451, 0.0244, 0.0537], ["S", 0.0105, 0.6893, 0.993], ["S", 0.0095, 0.6891, 0.1128], ["W", 0.1776, 0.1908, 0.0518], ["S", 0.8431, 0.8558, 0.9929], ["S", 0.8433, 0.8571, 0.1126], ["W", 0.3435, 0.5231, 0.0522], ["S", 0.0098, 0.1892, 0.9923], ["S", 0.0105, 0.191, 0.1111], ["W", 0.5106, 0.8564, 0.0534], ["S", 0.1773, 0.5246, 0.9924], ["S", 0.1768, 0.5229, 0.1121], ["W", 0.51, 0.3565, 0.0526], ["S", 0.1781, 0.0226, 0.9934], ["S", 0.176, 0.0233, 0.1115], ["W", 0.6768, 0.689, 0.0528], ["S", 0.3438, 0.3568, 0.9922], ["S", 0.3425, 0.3564, 0.1122], ["W", 0.8431, 0.0223, 0.0525], ["S", 0.5105, 0.6908, 0.9929], ["S", 0.5099, 0.6892, 0.1126], ["W", 0.6771, 0.1899, 0.0528], ["S", 0.3432, 0.8576, 0.995], ["S", 0.3437, 0.8562, 0.1134], ["W", 0.8428, 0.5223, 0.0526], ["S", 0.5101, 0.1893, 0.9931], ["S", 0.5119, 0.1913, 0.1131], ["W", 0.0089, 0.8551, 0.0527], ["S", 0.6767, 0.5228, 0.9927], ["S", 0.6766, 0.5227, 0.1127], ["W", 0.0105, 0.3574, 0.0519], ["S", 0.676, 0.0226, 0.993], ["S", 0.6777, 0.0235, 0.1125], ["O", 0.016, 0.9263, 0.6744], ["Ta", 0.3829, 0.084, 0.4699], ["O", 0.522, 0.9071, 0.3413], ["Al", 0.7277, 0.8908, 0.5924], ["O", 0.043, 0.5931, 0.2907], ["O", 0.3148, 0.0378, 0.5381], ["N", 0.0557, 0.2507, 0.5224], ["O", 0.049, 0.1616, 0.2962], ["O", 0.2609, 0.8607, 0.3274], ["O", 0.3195, 0.3057, 0.8287], ["Al", 0.1452, 0.3303, 0.6992], ["Al", 0.5715, 0.4585, 0.4687], ["O", 0.744, 0.5098, 0.4463], ["N", 0.5753, 0.5642, 0.5267], ["Al", 0.4336, 0.2342, 0.825], ["Ta", 0.4543, 0.5003, 0.5919], ["O", 0.5432, 0.0655, 0.6896], ["O", 0.5287, 0.5497, 0.4218], ["Al", 0.7692, 0.6528, 0.549], ["O", 0.9184, 0.4289, 0.3862], ["O", 0.3854, 0.31, 0.5835], ["Al", 0.2683, 0.6582, 0.846], ["N", 0.1871, 0.4722, 0.8437], ["O", 0.8249, 0.6069, 0.6773], ["Ta", 0.9519, 0.0165, 0.5019], ["Ta", 0.3707, 0.6123, 0.4263], ["Al", 0.1842, 0.4564, 0.5183], ["N", 0.0928, 0.0177, 0.7627], ["Al", 0.1197, 0.283, 0.3455], ["O", 0.2726, 0.9406, 0.7237], ["Al", 0.8325, 0.0698, 0.8135], ["O", 0.0341, 0.2402, 0.6507], ["O", 0.9273, 0.4718, 0.8246], ["Al", 0.4352, 0.358, 0.7164], ["O", 0.0315, 0.2457, 0.4053], ["O", 0.5022, 0.9931, 0.8007], ["Al", 0.1476, 0.114, 0.8244], ["Al", 0.2356, 0.9577, 0.3735], ["O", 0.5607, 0.1651, 0.5919], ["O", 0.4713, 0.246, 0.7552], ["Al", 0.2326, 0.6042, 0.625], ["O", 0.9137, 0.7759, 0.3855], ["Al", 0.9323, 0.8608, 0.7349], ["O", 0.8458, 0.1265, 0.2151], ["O", 0.4316, 0.6722, 0.823], ["N", 0.2892, 0.0511, 0.8351], ["Al", 0.3411, 0.4769, 0.8156], ["Al", 0.3907, 0.8945, 0.6909], ["Al", 0.0235, 0.6235, 0.7878], ["N", 0.5549, 0.7981, 0.4411], ["O", 0.5168, 0.6523, 0.6495], ["O", 0.4614, 0.2784, 0.4736], ["Al", 0.8526, 0.1663, 0.4187], ["Al", 0.6355, 0.7368, 0.4918], ["O", 0.1356, 0.4374, 0.3235], ["O", 0.3138, 0.1699, 0.2882], ["O", 0.9728, 0.7509, 0.7739], ["O", 0.0065, 0.6494, 0.4538], ["O", 0.1271, 0.0828, 0.4633], ["N", 0.234, 0.6587, 0.3927], ["Al", 0.8763, 0.6953, 0.4449], ["N", 0.8087, 0.304, 0.6681], ["Al", 0.3919, 0.2617, 0.3488], ["O", 0.2729, 0.0364, 0.6324], ["Al", 0.5393, 0.8433, 0.7968], ["Al", 0.1939, 0.0506, 0.695], ["O", 0.1187, 0.121, 0.2136], ["O", 0.8056, 0.2712, 0.4603], ["O", 0.0164, 0.1645, 0.8301], ["O", 0.7019, 0.902, 0.8251], ["Al", 0.0193, 0.3371, 0.8234], ["N", 0.0521, 0.5555, 0.6141], ["O", 0.6931, 0.7585, 0.3449], ["O", 0.0416, 0.797, 0.5865], ["O", 0.2416, 0.9014, 0.4373], ["O", 0.2877, 0.6408, 0.4862], ["Al", 0.9508, 0.8679, 0.6143], ["N", 0.296, 0.5181, 0.5776], ["Al", 0.2284, 0.8798, 0.5861], ["O", 0.3805, 0.1254, 0.3893], ["O", 0.9237, 0.8934, 0.2763], ["Al", 0.0693, 0.5379, 0.3558], ["Al", 0.1662, 0.9017, 0.7815], ["O", 0.6962, 0.9815, 0.6411], ["Al", 0.1751, 0.2543, 0.4426], ["N", 0.0244, 0.96, 0.879], ["Al", 0.7574, 0.3224, 0.8284], ["O", 0.3103, 0.7991, 0.6324], ["Al", 0.1921, 0.7277, 0.4632], ["Al", 0.1503, 0.5168, 0.2634], ["Al", 0.0189, 0.6188, 0.5542], ["N", 0.1996, 0.7612, 0.8144], ["O", 0.0277, 0.5588, 0.7268], ["O", 0.2628, 0.2894, 0.3786], ["O", 0.5247, 0.0435, 0.4754], ["O", 0.4245, 0.6271, 0.3503], ["Al", 0.8817, 0.4584, 0.4483], ["O", 0.4186, 0.4939, 0.7511], ["Al", 0.3605, 0.7593, 0.3334], ["O", 0.8332, 0.2167, 0.8439], ["O", 0.1459, 0.8915, 0.24], ["Al", 0.3518, 0.9304, 0.8422], ["O", 0.2486, 0.5202, 0.6837], ["O", 0.1115, 0.9954, 0.3448], ["Al", 0.4053, 0.163, 0.5918], ["O", 0.277, 0.4271, 0.4642], ["O", 0.8209, 0.1923, 0.5754], ["Al", 0.0205, 0.2092, 0.2309], ["O", 0.1084, 0.388, 0.22], ["N", 0.4903, 0.8095, 0.7262], ["Ta", 0.8982, 0.9056, 0.3441], ["Al", 0.6148, 0.954, 0.4862], ["N", 0.8312, 0.7927, 0.4921], ["Ta", 0.9189, 0.505, 0.6683], ["O", 0.3722, 0.8189, 0.8885], ["O", 0.1893, 0.7595, 0.5315], ["N", 0.927, 0.0006, 0.5761], ["Al", 0.1722, 0.7669, 0.2741], ["Al", 0.6282, 0.8665, 0.3745], ["Al", 0.9829, 0.1882, 0.5904], ["Al", 0.5576, 0.5778, 0.3539], ["O", 0.2914, 0.697, 0.2663], ["Al", 0.121, 0.0405, 0.2748], ["O", 0.7942, 0.0627, 0.7431], ["Al", 0.8513, 0.2421, 0.7256], ["Al", 0.68, 0.9136, 0.7043], ["O", 0.8383, 0.5455, 0.5451], ["O", 0.0157, 0.466, 0.5109], ["O", 0.7246, 0.2601, 0.7644], ["O", 0.7503, 0.7948, 0.714], ["Al", 0.8957, 0.275, 0.5175], ["N", 0.7588, 0.7422, 0.6065], ["Al", 0.55, 0.1361, 0.7502], ["O", 0.5438, 0.4536, 0.6646], ["O", 0.8066, 0.0169, 0.3721], ["O", 0.2573, 0.2475, 0.6981], ["N", 0.808, 0.046, 0.4744], ["O", 0.6156, 0.8511, 0.539], ["Al", 0.6856, 0.1538, 0.6281], ["O", 0.0271, 0.318, 0.7509], ["Al", 0.6861, 0.642, 0.6673], ["Al", 0.4212, 0.6251, 0.7079], ["O", 0.5995, 0.2999, 0.8509], ["O", 0.5303, 0.4214, 0.3304], ["H", 0.1377, 0.0958, 0.1802], ["H", 0.3681, 0.2239, 0.2592], ["H", 0.0762, 0.8563, 0.213], ["H", 0.7856, 0.0301, 0.2246], ["H", 0.4501, 0.8353, 0.91], ["H", 0.9673, 0.9885, 0.9015], ["H", 0.9534, 0.8707, 0.8604], ["H", 0.0823, 0.9344, 0.9021]]}, "structure_after_r2scan": {"lattice_angstrom": [[10.97, 0.0, 0.0], [-5.485, 9.5, 0.0], [0.0, 0.0, 26.1]], "sites_fractional": [["W", 0.1871, 0.7583, 0.0431], ["S", 0.8525, 0.4238, 0.9821], ["S", 0.8529, 0.4238, 0.1026], ["W", 0.3543, 0.0927, 0.0427], ["S", 0.0204, 0.7562, 0.9829], ["S", 0.019, 0.7578, 0.1027], ["W", 0.186, 0.2589, 0.0414], ["S", 0.852, 0.9247, 0.9822], ["S", 0.8532, 0.925, 0.1024], ["W", 0.3525, 0.5908, 0.0424], ["S", 0.0189, 0.2584, 0.9815], ["S", 0.0197, 0.2576, 0.1021], ["W", 0.5199, 0.9253, 0.0428], ["S", 0.186, 0.5917, 0.9825], ["S", 0.1862, 0.5906, 0.1029], ["W", 0.5193, 0.4247, 0.0422], ["S", 0.1866, 0.091, 0.9817], ["S", 0.1859, 0.0912, 0.1004], ["W", 0.6867, 0.7576, 0.0425], ["S", 0.3533, 0.4254, 0.9816], ["S", 0.352, 0.4238, 0.1023], ["W", 0.8528, 0.0916, 0.0422], ["S", 0.5203, 0.758, 0.9829], ["S", 0.5198, 0.7576, 0.1026], ["W", 0.686, 0.2576, 0.0423], ["S", 0.3531, 0.9274, 0.9838], ["S", 0.3538, 0.9258, 0.1033], ["W", 0.8524, 0.59, 0.0425], ["S", 0.5196, 0.2583, 0.9821], ["S", 0.5205, 0.2591, 0.1028], ["W", 0.0186, 0.9236, 0.0419], ["S", 0.6866, 0.591, 0.9821], ["S", 0.686, 0.5907, 0.1026], ["W", 0.0195, 0.4245, 0.0423], ["S", 0.6856, 0.0911, 0.982], ["S", 0.6869, 0.0916, 0.1027], ["O", 0.0164, 0.9185, 0.6726], ["Ta", 0.3798, 0.0728, 0.4701], ["O", 0.515, 0.8817, 0.3412], ["Al", 0.7238, 0.8759, 0.5933], ["O", 0.0197, 0.5771, 0.3042], ["O", 0.3259, 0.0316, 0.5403], ["N", 0.0444, 0.2424, 0.5299], ["O", 0.0494, 0.1551, 0.2919], ["O", 0.2529, 0.8466, 0.3324], ["O", 0.3733, 0.3376, 0.8409], ["Al", 0.1584, 0.316, 0.7031], ["Al", 0.5637, 0.4476, 0.4675], ["O", 0.7404, 0.5077, 0.4493], ["N", 0.5764, 0.5573, 0.5253], ["Al", 0.4397, 0.2263, 0.8359], ["Ta", 0.4622, 0.4952, 0.5933], ["O", 0.5516, 0.0587, 0.6957], ["O", 0.5097, 0.5206, 0.4183], ["Al", 0.7724, 0.6427, 0.5454], ["O", 0.9177, 0.3987, 0.4086], ["O", 0.3945, 0.3052, 0.5839], ["Al", 0.2626, 0.6425, 0.8478], ["N", 0.1931, 0.4575, 0.8469], ["O", 0.8278, 0.5882, 0.6765], ["Ta", 0.9515, 0.0308, 0.5014], ["Ta", 0.3701, 0.5985, 0.428], ["Al", 0.189, 0.4451, 0.5212], ["N", 0.0952, 0.9858, 0.7625], ["Al", 0.0965, 0.2569, 0.3459], ["O", 0.2736, 0.9174, 0.7208], ["Al", 0.8343, 0.0516, 0.8192], ["O", 0.0458, 0.2221, 0.6558], ["O", 0.8911, 0.4836, 0.8401], ["Al", 0.444, 0.3459, 0.723], ["O", 0.0286, 0.2309, 0.4093], ["O", 0.4872, 0.9751, 0.8034], ["Al", 0.1211, 0.0384, 0.8295], ["Al", 0.2204, 0.9442, 0.3757], ["O", 0.5681, 0.1624, 0.5991], ["O", 0.4785, 0.2354, 0.7634], ["Al", 0.2382, 0.593, 0.6285], ["O", 0.9104, 0.7421, 0.3798], ["Al", 0.9334, 0.841, 0.7319], ["O", 0.8462, 0.1009, 0.2073], ["O", 0.4304, 0.6673, 0.8255], ["N", 0.287, 0.0468, 0.8475], ["Al", 0.3608, 0.4786, 0.821], ["Al", 0.4035, 0.8848, 0.6924], ["Al", 0.0042, 0.5964, 0.796], ["N", 0.5585, 0.7842, 0.4397], ["O", 0.5212, 0.6402, 0.6514], ["O", 0.4575, 0.2675, 0.4737], ["Al", 0.8785, 0.2294, 0.4357], ["Al", 0.6412, 0.7335, 0.4923], ["O", 0.1005, 0.4109, 0.3301], ["O", 0.3035, 0.1407, 0.2859], ["O", 0.9669, 0.7194, 0.7657], ["O", 0.0067, 0.6448, 0.4561], ["O", 0.1288, 0.0819, 0.4666], ["N", 0.2274, 0.6449, 0.3974], ["Al", 0.8774, 0.6923, 0.4427], ["N", 0.8171, 0.29, 0.6762], ["Al", 0.3804, 0.2398, 0.3443], ["O", 0.2768, 0.0286, 0.6332], ["Al", 0.5355, 0.8368, 0.7999], ["Al", 0.1964, 0.0367, 0.6958], ["O", 0.1219, 0.1183, 0.2106], ["O", 0.7969, 0.2809, 0.4862], ["O", 0.0188, 0.12, 0.8382], ["O", 0.6923, 0.8939, 0.8331], ["Al", 0.0496, 0.2974, 0.8277], ["N", 0.0549, 0.5424, 0.6213], ["O", 0.675, 0.7225, 0.3416], ["O", 0.0487, 0.7864, 0.5898], ["O", 0.2325, 0.8916, 0.44], ["O", 0.2911, 0.6287, 0.4881], ["Al", 0.9509, 0.8565, 0.6125], ["N", 0.3028, 0.5102, 0.5798], ["Al", 0.2391, 0.8753, 0.5883], ["O", 0.3675, 0.1124, 0.3898], ["O", 0.9158, 0.8835, 0.2693], ["Al", 0.0524, 0.5181, 0.3676], ["Al", 0.1556, 0.8557, 0.7724], ["O", 0.6941, 0.9617, 0.6448], ["Al", 0.1853, 0.2444, 0.4367], ["N", 0.9827, 0.8672, 0.87], ["Al", 0.7662, 0.3084, 0.8368], ["O", 0.3214, 0.7904, 0.6337], ["Al", 0.1926, 0.7167, 0.4657], ["Al", 0.1181, 0.4951, 0.2711], ["Al", 0.032, 0.6198, 0.5621], ["N", 0.1876, 0.7427, 0.8172], ["O", 0.0177, 0.5157, 0.7393], ["O", 0.2527, 0.2727, 0.3729], ["O", 0.521, 0.0307, 0.4712], ["O", 0.4015, 0.5993, 0.3507], ["Al", 0.8739, 0.4653, 0.4715], ["O", 0.4253, 0.4853, 0.7541], ["Al", 0.3479, 0.74, 0.3359], ["O", 0.8653, 0.2173, 0.8455], ["O", 0.132, 0.8683, 0.2426], ["Al", 0.3372, 0.9161, 0.8464], ["O", 0.2541, 0.5068, 0.6868], ["O", 0.0964, 0.9771, 0.3432], ["Al", 0.4121, 0.1576, 0.5941], ["O", 0.2713, 0.4089, 0.4658], ["O", 0.8219, 0.1798, 0.5878], ["Al", 0.0161, 0.1999, 0.2287], ["O", 0.0821, 0.3786, 0.2233], ["N", 0.4969, 0.7984, 0.7289], ["Ta", 0.8813, 0.8665, 0.3381], ["Al", 0.619, 0.9488, 0.4821], ["N", 0.8344, 0.7894, 0.4913], ["Ta", 0.9248, 0.4883, 0.6773], ["O", 0.3615, 0.8011, 0.8904], ["O", 0.199, 0.7538, 0.5346], ["N", 0.9196, 0.9853, 0.5758], ["Al", 0.1505, 0.7474, 0.2823], ["Al", 0.6313, 0.8502, 0.372], ["Al", 0.9794, 0.1669, 0.5975], ["Al", 0.5344, 0.5488, 0.3505], ["O", 0.2627, 0.6723, 0.2715], ["Al", 0.1091, 0.0267, 0.272], ["O", 0.8011, 0.0446, 0.7483], ["Al", 0.8639, 0.2298, 0.7336], ["Al", 0.6861, 0.8987, 0.7078], ["O", 0.8521, 0.5398, 0.5403], ["O", 0.0331, 0.4727, 0.5205], ["O", 0.7343, 0.242, 0.7725], ["O", 0.7518, 0.776, 0.7149], ["Al", 0.9028, 0.2938, 0.538], ["N", 0.7575, 0.7234, 0.6052], ["Al", 0.5573, 0.1277, 0.7579], ["O", 0.5467, 0.4399, 0.6691], ["O", 0.813, 0.9804, 0.3648], ["O", 0.2678, 0.2324, 0.703], ["N", 0.8082, 0.0516, 0.4677], ["O", 0.6214, 0.8502, 0.5375], ["Al", 0.6845, 0.1412, 0.6376], ["O", 0.0418, 0.2884, 0.7568], ["Al", 0.6898, 0.6251, 0.6679], ["Al", 0.4278, 0.6131, 0.7107], ["O", 0.5987, 0.2513, 0.8592], ["O", 0.5177, 0.3981, 0.3256], ["H", 0.1345, 0.0926, 0.1764], ["H", 0.3607, 0.1857, 0.2562], ["H", 0.0601, 0.8292, 0.2165], ["H", 0.796, 0.004, 0.2175], ["H", 0.4485, 0.819, 0.9064], ["H", 0.9347, 0.8941, 0.8977], ["H", 0.9037, 0.7871, 0.8497], ["H", 0.035, 0.8252, 0.8885]]}, "definitions": "The barrier for holes is the channel's valence edge less the insulator's, and that for electrons is the insulator's conduction edge less the channel's. By our own rule, the glass's valence edge passes over one filled level for every 20 anions, which in oxides usually puts it 0.2 to 0.7 eV under the highest, and with nitrogen can put it further. Its conduction edge passes over up to as many empty levels that are spread over fewer than ten atoms.", "run_times": ["r²SCAN and HSE06 on the channel in our DFT code, 2 runs (3 to 12 atoms): 22 to 28 s each on 16 vCPUs (AMD EPYC, Intel Xeon).", "melt, quench and vibrations of the glass with PET-MAD, 6 runs (123 atoms): 2,243 to 3,190 s each on 4 vCPUs (AMD EPYC).", "r²SCAN relaxation of the glass in our DFT code, 6 runs (123 atoms): 158 to 555 s each on 16 vCPUs (AMD EPYC).", "levels of the glass in our DFT code, once with HSE06 and twice with dielectric-dependent PBE0, 6 runs (123 atoms): 142 to 450 s each on 16 vCPUs (AMD EPYC, Intel Xeon).", "melt and quench of the film with PET-MAD, 16 runs (152 atoms): 901 to 2,633 s each on 4 vCPUs (AMD EPYC, Intel Xeon).", "relaxation of the sheet on the film with PET-MAD and D3, 16 runs (188 atoms): 543 to 1,011 s each on 4 vCPUs (AMD EPYC).", "r²SCAN+rVV10 relaxation of the stack in our DFT code, 16 runs (188 atoms): 51 to 199 s each on 16 vCPUs (AMD EPYC, Intel Xeon)."]}